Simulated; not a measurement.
{"material": "amorphous Al₆₁B₃₃Si₆ oxynitride with 39% N", "family": "silicate glasses and oxynitrides", "design": {"base": "Al", "second": "Si", "second_percent": 6, "third": "B", "third_percent": 33, "fourth": null, "fourth_percent": 0, "nitrogen": 39}, "nominal_atomic_percent": {"Al": 26.75, "B": 14.47, "N": 21.9, "O": 34.25, "Si": 2.63}, "method": "One cell of this glass, which learned potentials quenched from the melt and DFT then relaxed. One cell's values scatter about the glass's. Springs kept the hot anions from pairing. So fast a quench leaves more disorder than a real glass has, and the composition may really crystallise or unmix. VASP then calculated the cells in r²SCAN+rVV10 at one k-point, without spin. A cell counts as relaxed if no force is over 0.15 eV/Å. A learned potential proposes how the ions follow a strain or a field, and directions in which it slides are pinned. That can leave one cell's modulus a fifth too high. The moduli are Voigt's averages, an upper bound. Neighbours are counted within 1.32 times the cation's usual distance to its three nearest anions, and their means are over the cations. The mean bond length averages each kind of bond's median. The formation energy is from the elements' crystals and molecules, whose runs had their own cutoff and k-meshes, with no correction. The electrons' responses are plain r²SCAN's. The spectrum is of independent electrons on a finer mesh, with the empty bands raised by HSE06's shift. Tauc's line is fitted where α is 30,000 to 200,000 per cm, and no gap is given where it ends well below the cells' lowest transitions. The index is at 633 nm, from ε∞ in a finite field, with that spectrum's dispersion.", "check_against_measurements": {"summary": "Against measurements on dense films and bulk glasses of oxides and oxynitrides, this method's mean error, and its root-mean-square error in a change, were: density 1% low and 5% (45 cases); Young's modulus 18% low and 21% (29 cases); index 1% high and 3% (34 cases); dielectric constant κ 3% low and 37% (76 cases); Tauc gap 13% low and 23% (31 cases, and 1 with no value). Over amorphous materials of all sorts, they were 1% high and 2% for 50 bond lengths, and 1% high and 13% for 53 coordination numbers. No formation energy or thermal conductivity was compared.", "properties": {"density": {"bar": "met", "least_change_taken_as_resolved": "12%"}, "Young's modulus": {"bar": "missed, with an error in a change of 21% (23% among films), against a bar of 11% and 64% for predicting no change", "least_change_taken_as_resolved": "26%"}, "refractive index": {"bar": "missed, with an error in a change of 4.1% among films, against a bar of 3.5% and 19% for predicting no change", "least_change_taken_as_resolved": "7%"}, "dielectric constant κ": {"bar": "missed, with an error in a change of 37% (45% among films), against a bar of 15% and 90% for predicting no change", "least_change_taken_as_resolved": "57%"}, "Tauc gap": {"bar": "missed, with an error in a change of 23%, against a bar of 9% and 39% for predicting no change", "least_change_taken_as_resolved": "26%"}, "mean bond length": {"bar": "missed, with an error in a change of 2.7% among films, against a bar of 2% and 22% for predicting no change", "least_change_taken_as_resolved": "4%"}, "mean coordination number": {"bar": "missed, with an error in a change of 13% (15% among films), against a bar of 10% and 69% for predicting no change", "least_change_taken_as_resolved": "17%"}}}, "atoms_in_the_cell": {"Al": 28, "B": 15, "N": 23, "O": 36, "Si": 3}, "density_g_per_cm3": 2.782, "youngs_modulus_gpa": 134.458, "mean_coordination": 3.848, "mean_bond_length_angstrom": 1.727, "formation_energy_ev_per_atom": -2.255, "static_dielectric_constant": 8.302, "refractive_index": 1.776, "tauc_gap_ev": 4.871, "bulk_modulus_gpa": 125.905, "shear_modulus_gpa": 50.853, "electronic_dielectric_constant": 3.086, "hse06_gap_between_levels_at_gamma_ev": 4.575, "failures": [], "structure_from_the_learned_potential": {"cubic_cell_side_angstrom": 10.438, "positions_angstrom": {"Al": [[8.549, 7.183, 9.033], [1.986, 8.131, 8.788], [8.637, 0.692, 6.558], [4.068, 5.604, 5.283], [7.145, 8.291, 6.356], [7.55, 10.05, 9.073], [6.576, 7.737, 0.633], [2.976, 1.076, 4.889], [0.56, 5.434, 8.373], [8.273, 4.395, 10.165], [10.23, 9.713, 7.993], [6.174, 3.64, 4.066], [7.775, 5.644, 2.125], [2.311, 5.741, 0.596], [5.793, 0.429, 6.766], [4.264, 2.816, 6.529], [9.154, 6.635, 4.71], [4.574, 1.713, 2.394], [0.026, 4.231, 2.471], [10.355, 2.48, 7.864], [7.194, 1.037, 3.824], [10.368, 9.682, 2.196], [1.458, 3.958, 5.571], [5.796, 5.967, 7.86], [5.49, 5.043, 0.024], [9.088, 3.643, 5.186], [5.181, 6.368, 2.662], [4.125, 8.213, 6.55]], "B": [[7.774, 5.461, 6.946], [7.098, 8.427, 3.486], [6.426, 3.349, 8.291], [2.103, 0.678, 8.954], [6.361, 2.033, 0.025], [0.33, 10.235, 5.045], [0.018, 6.661, 2.16], [8.362, 0.811, 1.088], [2.598, 3.063, 1.494], [3.883, 7.444, 0.459], [8.702, 1.711, 9.353], [3.98, 1.616, 10.402], [1.527, 8.371, 1.135], [2.649, 10.277, 2.392], [8.244, 2.887, 2.515]], "N": [[5.239, 1.42, 0.682], [7.162, 5.927, 0.288], [3.456, 0.489, 3.197], [9.242, 0.777, 8.434], [7.627, 1.2, 10.236], [4.125, 6.115, 1.117], [2.368, 7.605, 0.155], [7.922, 3.115, 3.95], [1.471, 6.819, 7.693], [3.417, 0.528, 9.614], [8.624, 5.28, 5.852], [0.283, 7.95, 1.694], [6.958, 4.514, 7.695], [8.728, 3.936, 1.589], [4.866, 8.437, 0.173], [6.419, 3.366, 9.824], [6.73, 7.459, 2.457], [8.06, 1.508, 2.253], [1.768, 9.742, 1.566], [7.422, 6.871, 7.495], [1.497, 1.93, 8.65], [9.396, 6.118, 2.965], [3.221, 2.855, 0.121]], "O": [[7.793, 9.627, 7.324], [1.271, 3.186, 1.665], [0.228, 3.853, 4.296], [5.008, 4.079, 5.372], [3.684, 8.669, 8.249], [9.446, 2.282, 6.315], [4.74, 6.56, 6.596], [9.929, 8.231, 8.749], [7.64, 8.527, 9.929], [7.164, 0.887, 5.636], [6.179, 4.883, 2.803], [1.728, 4.726, 9.609], [5.848, 2.303, 7.554], [2.275, 5.53, 5.481], [3.481, 3.611, 7.873], [9.164, 2.997, 9.238], [7.751, 7.882, 4.714], [3.536, 3.137, 2.473], [5.566, 9.115, 6.194], [2.704, 2.769, 5.418], [1.531, 0.288, 5.284], [10.134, 10.102, 3.857], [6.93, 9.743, 3.424], [9.449, 5.596, 9.271], [4.713, 5.768, 9.127], [9.315, 10.32, 0.972], [5.778, 10.235, 8.619], [9.99, 9.987, 6.213], [4.256, 1.026, 6.14], [0.975, 5.656, 1.786], [4.262, 6.673, 4.007], [2.644, 8.186, 5.708], [5.654, 1.979, 3.692], [0.217, 7.287, 5.252], [0.609, 4.056, 7.21], [1.46, 9.901, 8.591]], "Si": [[1.579, 7.024, 6.028], [4.477, 9.596, 9.391], [2.486, 3.289, 9.088]]}}, "structure_relaxed_by_dft": {"cubic_cell_side_angstrom": 10.428, "positions_angstrom": {"Al": [[8.518, 7.161, 9.054], [1.986, 8.123, 8.772], [8.63, 0.688, 6.551], [4.061, 5.59, 5.28], [7.142, 8.295, 6.348], [7.54, 10.042, 9.07], [6.558, 7.74, 0.639], [2.976, 1.061, 4.904], [0.557, 5.439, 8.354], [8.28, 4.39, 10.157], [10.209, 9.684, 8.004], [6.167, 3.63, 4.063], [7.767, 5.634, 2.112], [2.303, 5.717, 0.601], [5.801, 0.428, 6.765], [4.269, 2.806, 6.524], [9.148, 6.635, 4.706], [4.574, 1.679, 2.417], [0.03, 4.244, 2.473], [10.337, 2.488, 7.859], [7.197, 1.03, 3.822], [10.375, 9.683, 2.2], [1.461, 3.949, 5.563], [5.794, 5.968, 7.835], [5.489, 5.044, 0.002], [9.087, 3.641, 5.186], [5.171, 6.341, 2.651], [4.125, 8.214, 6.54]], "B": [[7.781, 5.461, 6.944], [7.083, 8.415, 3.479], [6.423, 3.351, 8.29], [2.088, 0.682, 8.953], [6.35, 2.032, 0.04], [0.329, 10.219, 5.054], [0.002, 6.668, 2.154], [8.37, 0.825, 1.084], [2.606, 3.067, 1.494], [3.876, 7.44, 0.448], [8.691, 1.703, 9.349], [3.975, 1.632, 10.388], [1.505, 8.358, 1.113], [2.658, 10.24, 2.406], [8.237, 2.889, 2.508]], "N": [[5.227, 1.411, 0.692], [7.169, 5.937, 0.27], [3.463, 0.453, 3.22], [9.233, 0.771, 8.438], [7.612, 1.201, 10.233], [4.125, 6.109, 1.101], [2.357, 7.584, 0.147], [7.917, 3.117, 3.951], [1.469, 6.822, 7.664], [3.408, 0.546, 9.599], [8.643, 5.281, 5.857], [0.246, 7.951, 1.66], [6.959, 4.517, 7.694], [8.725, 3.936, 1.579], [4.85, 8.443, 0.18], [6.4, 3.36, 9.826], [6.714, 7.44, 2.459], [8.034, 1.513, 2.244], [1.78, 9.714, 1.566], [7.419, 6.876, 7.49], [1.477, 1.932, 8.653], [9.378, 6.112, 2.957], [3.218, 2.868, 0.115]], "O": [[7.773, 9.631, 7.324], [1.277, 3.204, 1.669], [0.231, 3.85, 4.29], [5.012, 4.073, 5.373], [3.679, 8.674, 8.232], [9.432, 2.278, 6.315], [4.738, 6.56, 6.575], [9.9, 8.209, 8.767], [7.624, 8.528, 9.935], [7.165, 0.877, 5.625], [6.177, 4.859, 2.781], [1.72, 4.726, 9.592], [5.858, 2.299, 7.547], [2.275, 5.521, 5.472], [3.485, 3.595, 7.866], [9.132, 3.0, 9.211], [7.748, 7.876, 4.711], [3.541, 3.107, 2.483], [5.564, 9.11, 6.182], [2.711, 2.761, 5.413], [1.528, 0.283, 5.305], [10.126, 10.104, 3.857], [6.922, 9.732, 3.414], [9.444, 5.588, 9.263], [4.706, 5.769, 9.097], [9.353, 10.357, 0.966], [5.772, 10.233, 8.616], [9.978, 9.959, 6.222], [4.257, 1.019, 6.149], [0.977, 5.665, 1.795], [4.242, 6.64, 3.988], [2.654, 8.185, 5.683], [5.656, 1.969, 3.705], [0.237, 7.294, 5.199], [0.624, 4.052, 7.199], [1.444, 9.885, 8.605]], "Si": [[1.584, 7.023, 6.002], [4.465, 9.603, 9.389], [2.473, 3.289, 9.073]]}}, "run_times": ["melt and quench on the learned potential PET-MAD-S 1.6 (with VASP's single points, to correct its pressure), 6 runs (100 to 105 atoms): 6,500 to 7,414 s each on 4 vCPUs (AMD EPYC).", "r²SCAN+rVV10 relaxation in VASP, 6 runs (100 to 105 atoms): 225 to 453 s each on 16 vCPUs (AMD EPYC, Intel Xeon).", "r²SCAN response to a field in VASP, 4 runs (100 to 105 atoms): 790 to 2,144 s each on 16 vCPUs (AMD EPYC).", "r²SCAN+rVV10 force constants in VASP, 4 runs (100 to 105 atoms): 461 to 1,754 s each on 16 vCPUs (AMD EPYC, Intel Xeon).", "r²SCAN+rVV10 elastic constants in VASP, 6 runs (100 to 105 atoms): 725 to 873 s each on 16 vCPUs (AMD EPYC).", "HSE06 levels in VASP, 4 runs (100 to 105 atoms): 106 to 111 s each on 16 vCPUs (AMD EPYC).", "r²SCAN optical spectrum in VASP, 4 runs (100 to 105 atoms): 376 to 596 s each on 16 vCPUs (AMD EPYC, Intel Xeon)."]}